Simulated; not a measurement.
{"formula": "Ca2FeNi3Ge4", "space_group": "P-4m2", "property": "surface energy and work function", "of": {"face": "(0 0 1)", "terminations": ["half a plane of Ca, with Ni at 1.20 Å beneath it as cut", "half a plane of Ca, with Ge at 1.21 Å beneath it as cut"]}, "method": {"name": "r²SCAN on a slab", "program": "dft", "known_error": "In our r²SCAN tests on four faces of Fe and Ni, work functions were 0.25 to 1.0 eV too low, and Fe's mean surface energy matched measurement; other magnets' are untested."}, "notes": ["The slab was started in the crystal's magnetic order, and no other was tried at the face.", "The surface stress is rough: in our test on one face of a metal, it went from 0.8 to 1.9 N/m with the mesh and the thickness.", "The moments are sizes, for each element's outermost atoms, however deep those lie. Each is within a sphere whose radius is about 0.4 of its atom's shortest bond, so a change in that bond at the face changes the value by that alone.", "The cut leaves half of one plane on each side, and a face that ends in a whole plane can have very different values.", "The cut breaks 24.5 Ca–Ge (3.10 to 3.19 Å), 18.4 Ca–Ni (3.09 to 3.26 Å), 6.1 Ca–Fe (3.23 Å) and 6.1 Ni–Ge (2.40 Å) bonds per nm², for the two new faces together.", "The slab's two sides differ, so its energy and stress are their means, and any pair of numbers is in the order of the terminations.", "The slab is bare and stoichiometric. A learned potential (PET-OMat) chose its cut and starting positions, from which r²SCAN relaxed it, with its middle held. A reconstruction may have been missed, and no other thickness was tried.", "The remaining notes are on the crystal's structure and ground state.", "r²SCAN puts the magnetic metals Cr, Fe and Co too low in energy beside many of their compounds, so one that has been made can seem unstable, most of all where that element is among its competing phases.", "r²SCAN can give a metal moments that are too large, or that the real one lacks, and can choose the wrong order."], "caution": "The crystal's structure or ground state is in some doubt; see the notes after the results.", "structure": {"cell": {"a": 4.037, "c": 10.019}, "sites": [["Ca", "2g", 0, 0.5, 0.2543], ["Fe", "1a", 0, 0, 0], ["Ni", "1b", 0.5, 0.5, 0], ["Ni", "2g", 0, 0.5, 0.6263], ["Ge", "1c", 0.5, 0.5, 0.5], ["Ge", "1d", 0, 0, 0.5], ["Ge", "2g", 0, 0.5, 0.866]], "relaxed_in": "r²SCAN", "starting_structure": "a calculated one from the Alexandria database", "slab": {"atoms": 80, "thickness_A": 20.0, "surface_cell": {"a": 8.11, "b": 8.04, "gamma": 90.0}}}, "values": {"mean_surface_energy_J_per_m2": 1.37, "work_function_eV": [2.31, 2.16], "mean_tensile_surface_stress_averaged_over_directions_N_per_m": -0.3, "outer_atoms_move_out_from_slab_middle_A": [{"Ca": -0.25}, {"Ca": -0.34}], "moment_within_spheres_of_topmost_atoms_μB": [{"Fe": 2.61}, {"Fe": 2.4}], "their_moment_within_spheres_in_the_crystal_μB": [{"Fe": 2.62}, {"Fe": 2.62}]}, "ground_state": {"method": "r²SCAN", "program": "dft", "energy_above_hull_meV_per_atom": 49, "magnetic_order": "antiferromagnetic"}, "notes_on_the_results": {"notes": ["Another cut of this face gives 1.39 J/m², as the mean of its two sides.", "The remaining notes are on the crystal's structure and ground state.", "In its magnetic order, a distortion strains the crystal by up to 0.4% and shifts atoms by up to 0.02 Å, which is averaged out in the structure that is given."]}, "run_times": {"this_property": ["The learned potential PET-OMat, first guess at the structure, which DFT may not use (20 atoms): 7 s on 4 vCPUs (AMD EPYC).", "The learned potential PET-OMat, screening and relaxations of candidate slabs, 3 runs (at most 96 atoms): from 38 s (1 face) to 2.8 min (8 faces) on 16 vCPUs (AMD EPYC), summing to 5.3 min.", "r²SCAN relaxation in a fixed cell, 5 runs (spin-polarised, cell with vacuum): from 97 s (40 atoms, 45 k-points, 4 steps) to 8.9 min (60 atoms, 20 k-points, 5 steps) on 16 vCPUs, summing to 26 min.", "r²SCAN single point, 9 runs (spin-polarised): from 1.9 min (40 atoms, 7×7×7 k-mesh) to 10 min (60 atoms, 35 k-points, cell with vacuum) on 16 vCPUs, summing to 53 min.", "Together these used 23 vCPU-hours.", "These runs were for 5 cuts of its faces together."]}}